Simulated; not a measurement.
{"title": "Diffusion of In through Ru₂Al₃, by Ru vacancies", "series": ["Guests in Ru₂Al₃, on the Ru site", "In in intermetallic compounds, on a host atom's site"], "method": "Plane-wave PAW DFT in our DFT code, in a neutral periodic cell of the ideal crystal, of fixed size, at 0 K, with no zero-point energy or spin–orbit coupling. The learned potential PET-MAD-S 1.6 proposed starting structures, and gives none of the values. r²SCAN relaxed them with quicker settings: a 2×2×2 k-mesh, a smearing of 0.2 eV, coarser grids, larger cores for a host's late metals, and plane waves that fade out around 390 eV. r²SCAN's energies are single points at those structures, on a 5×5×5 mesh (interpolated from a coarser one) with that cutoff at 450 eV and a search for lower electronic and magnetic states, and are extrapolated from a smearing of 0.1 eV to none. PBEsol, RPBE and optB86b-vdW gave single points on the coarse mesh, with spin only where r²SCAN has moments and with those structures stretched to each one's own lattice, and take r²SCAN's correction for the mesh.", "search": "The potential found 20 forms and tried 75 paths between them. r²SCAN then made 18 relaxations, screened the saddles that could matter by single points, and made 10 climbing-image elastic bands, from bent starts. No saddle's vibrations were calculated. The search allows one vacancy, within 5.5 Å of the guest, and at most one host atom on a wrong site, so it leaves out clusters of vacancies. This is diffusion through the perfect lattice, while in a real film grain boundaries are often much faster.", "definitions": "The migration barrier is the highest saddle of the lowest path found on which the guest can travel without end, over the defect's lowest form. The pair has to travel as a whole, so the vacancy must also get round the guest, or leave it and come back. A binding energy is positive where the two attract. The activation energies are the highest saddle over the lone guest on its site, with and without the cost of making the vacancy, and hold at low temperature while few guests are paired. But where a vacancy costs less than the binding energy, most guests on these sites are paired in equilibrium, so the one with equilibrium vacancies counts from the pair, and equals the migration barrier. Clusters aren't allowed for. A guest that prefers another sort of site has to pay that difference too. A removed host atom goes to a reservoir at either of two limits. Each is where the host meets that pure element (hexagonal close-packed Ru; face-centred cubic Al) or, if that comes first, where the other element's vacancies cost nothing. Each method has its own limits, which are named as in r²SCAN. These are outer bounds, which ignore antisites, the host's other compounds and any that the guest would form. A relaxation volume is by how much the defect would swell the crystal at a fixed shape (which the bulk modulus also assumes), and directions are on the conventional cell's three axes.", "known_errors": "Against measurements, the main method's activation energies with equilibrium vacancies, taken at a pure element's chemical potential or midway between the two and not at these records' narrower limits, were 51% off on average (2.25 eV, and at worst 101% too high, for Mo in MoSi₂) for 10 cases in TiC, ZrC, NbC, NiAl, MoSi₂, TiSi₂, CoSi₂ and TiN, and 9 were too high. That misses our mark for the values. The other functionals erred alike. The cell's size and the search's limits explain a part. The rest, which wasn't tested, is probably that real samples are off stoichiometry, and diffuse by clusters of defects or along boundaries. So diffusion in a real film may be many decades faster. The barrier wasn't checked apart from the other terms. In tests, a final mesh 1.6 times as dense moved 9 barriers by 0.01 eV on average (0.4% of their size, and 0.03 eV at most), and 21 vacancies' formation energies by 0.03 eV on average (1.4% of their size, and 0.13 eV at most). Cells of twice the size moved 14 barriers by 0.09 eV on average (3.0% of their size, and 0.39 eV at most), and 12 vacancies' formation energies by 0.07 eV on average (2.3% of their size, and 0.29 eV at most). VASP in our DFT code's place moved 7 barriers by 0.01 eV on average (0.3% of their size, and 0.02 eV at most), and 4 vacancies' formation energies by 0.01 eV on average (0.3% of their size, and 0.02 eV at most). The search can miss a lower path or form. Of 53 routes that a test searched again, twice as hard and with other potentials, 4 ended with a saddle or a resting form over 0.1 eV lower, and 2 with one that much higher, by up to 23% of the barrier. Binding energies are less sure in proportion. The denser mesh moved 7 of them by 0.03 eV on average (9% of their size, and 0.06 eV at most), and the larger cells moved 10 by 0.04 eV (10%, and 0.14 eV at most).", "doubts": ["Some of these results are doubtful; see the notes after them."], "host": {"name": "Ru₂Al₃", "structure": "Os₂Al₃ type", "space_group": "I4/mmm (139)", "r²SCAN lattice constants, Å": [3.077, 3.077, 14.287], "r²SCAN bulk modulus, GPa": 194, "supercell": "125 sites, at least 13.01 Å from their images", "formation energy, eV per atom": {"r²SCAN": -0.77, "PBEsol": -0.67, "RPBE": -0.67, "optB86b-vdW": -0.67}, "r²SCAN mean Bader charges, e": {"Ru": -2.96, "Al": 1.98}, "r²SCAN chemical potentials, in eV from the pure elements'": {"Ru-rich": {"Ru": 0.0, "Al": -1.28}, "Al-rich": {"Ru": -1.91, "Al": 0.0}}}, "values": {"migration barrier, eV": {"r²SCAN": 3.41, "PBEsol": 3.35, "RPBE": 3.08, "optB86b-vdW": 3.23}, "vacancy's formation energy, eV": {"against pure Ru": {"r²SCAN": 2.63, "PBEsol": 2.42, "RPBE": 2.33, "optB86b-vdW": 2.38}, "Ru-rich": {"r²SCAN": 2.63, "PBEsol": 2.42, "RPBE": 2.33, "optB86b-vdW": 2.38}, "Al-rich": {"r²SCAN": 0.71, "PBEsol": 0.74, "RPBE": 0.64, "optB86b-vdW": 0.71}}, "activation energy with equilibrium vacancies, eV": {"Ru-rich": {"r²SCAN": 5.68, "PBEsol": 5.42, "RPBE": 5.08, "optB86b-vdW": 5.26}, "Al-rich": {"r²SCAN": 3.76, "PBEsol": 3.75, "RPBE": 3.4, "optB86b-vdW": 3.59}}, "binding energy of the lowest pair, eV": {"r²SCAN": 0.36, "PBEsol": 0.34, "RPBE": 0.33, "optB86b-vdW": 0.35}, "activation energy at a fixed concentration of vacancies, eV": {"r²SCAN": 3.05, "PBEsol": 3.01, "RPBE": 2.75, "optB86b-vdW": 2.88}, "r²SCAN binding energy of a pair 5.3 Å apart, partly with the quicker settings, eV": 0.07, "the path's highest hop that moves the guest": {"in which": "the guest moves 3.26 Å", "its top over the lowest pair, eV": {"r²SCAN": 2.39, "PBEsol": 2.3, "RPBE": 2.09, "optB86b-vdW": 2.18}}, "directions": "That barrier is for travel within the (0 0 1) plane or any equivalent. A vacancy that goes further than 5.5 Å from the guest wasn't tried, and might open more directions at that barrier.", "migration barrier in all three dimensions (an upper bound), eV": {"r²SCAN": 6.58, "PBEsol": 6.47, "RPBE": 5.95, "optB86b-vdW": 6.17}, "agreement": "r²SCAN, PBEsol, RPBE and optB86b-vdW put the migration barrier from 3.08 to 3.41 eV, a spread of 10% of r²SCAN's value."}, "rates": {"about": "Each is log₁₀ of a rate in s⁻¹, as ν exp(−E/kT) with that functional's energy. ν is 4 THz, the frequency in a sine-shaped well of the limiting hop's r²SCAN height, length and mass. That leaves out the entropy and the number of equivalent hops, which can add two or more decades, and an error of 0.1 eV is 0.75 decades at 400 °C.", "one pair's passages over the highest saddle": {"100 °C": {"r²SCAN": -33.4, "PBEsol": -32.6, "RPBE": -29.0, "optB86b-vdW": -31.0}, "400 °C": {"r²SCAN": -12.9, "PBEsol": -12.5, "RPBE": -10.5, "optB86b-vdW": -11.6}, "800 °C": {"r²SCAN": -3.4, "PBEsol": -3.1, "RPBE": -1.9, "optB86b-vdW": -2.6}}}, "the lowest form, in r²SCAN": {"form": "The guest is on a site of Ru, 0.14 Å from its centre. Empty site: Ru (3.2 Å from the guest).", "guest's nearest atoms' distances, Å": {"Al": [2.71, 2.71, 2.74, 2.74, 2.75, 2.76, 2.83, 2.84, 3.1], "Ru": [2.8, 2.91, 2.97, 2.97]}, "guest's Bader charge, e": -0.83, "guest's Bader volume, Å³": 21.7, "guest's moment, μB": 0.0, "relaxation volume, Å³": 8.7, "atoms around the guest (x y z from it, Å)": "Al -1.57 1.64 1.48; Al -1.57 -1.64 1.48; Al 1.78 1.53 1.41; Al 1.78 -1.53 1.41; Al -1.59 1.68 -1.49; Al -1.59 -1.68 -1.49; Ru 0.10 0.00 -2.80; Al 1.71 1.68 -1.51; Al 1.71 -1.68 -1.51; Ru -2.91 0.00 0.13; Ru 0.11 -2.97 0.13; Ru 0.11 2.97 0.13; Al 0.13 0.00 3.09"}, "the highest saddle, in r²SCAN": {"on a hop in which": "an atom of Ru moves 3.07 Å", "that atom's nearest atoms' distances, Å": {"Al": [2.35, 2.35, 2.43, 2.43]}, "guest's nearest atoms' distances, Å": {"Al": [2.73, 2.73, 2.76, 2.76, 2.77, 2.77, 2.82, 2.82, 3.22], "Ru": [2.94, 3.07, 3.07, 3.08, 3.11]}, "guest's moment, μB": 0.0, "relaxation volume, Å³": 14.5, "atoms around the guest (x y z from it, Å)": "Al -1.59 1.88 -1.18; Al -1.59 -1.88 -1.18; Al 1.75 1.70 -1.30; Al 1.75 -1.70 -1.30; Al -1.54 1.64 1.62; Al -1.54 -1.64 1.62; Al 1.68 -1.61 1.59; Al 1.68 1.61 1.59; Ru -2.93 0.00 0.23; Ru 3.06 0.00 0.23; Ru 0.09 3.06 0.28; Ru 0.09 -3.06 0.28; Ru -1.53 0.00 -2.71; Al 0.07 0.00 3.22"}, "path": {"about": "Energies here are r²SCAN's with the quicker settings, over form A, which is the lowest with the final ones. These hops can be repeated without end, and each round advances the guest by 2.18 Å along [1 -1 0] on average.", "forms": {"A": {"energy, eV": 0.0, "form": "The guest is on a site of Ru, 0.14 Å from its centre. Empty site: Ru (3.2 Å from the guest)."}, "B": {"energy, eV": 0.49, "form": "The guest is on a site of Ru, 0.1 Å from its centre. Empty site: Ru (4.3 Å from the guest)."}, "C": {"energy, eV": 0.16, "form": "The guest is on a site of Ru, 0.1 Å from its centre. Empty site: Ru (2.9 Å from the guest)."}}, "hops": [{"from": "A", "to": "B", "in which": "an atom of Ru moves 3.03 Å", "top, eV": 2.57}, {"from": "B", "to": "C", "in which": "an atom of Ru moves 3.07 Å", "top, eV": 3.35}, {"from": "C", "to": "B", "in which": "an atom of Ru moves 3.07 Å", "top, eV": 3.35}, {"from": "B", "to": "A", "in which": "an atom of Ru moves 3.03 Å", "top, eV": 2.57}, {"from": "A", "to": "A", "in which": "the guest moves 3.26 Å", "top, eV": 2.38}]}, "notes_on_the_results": {"doubts": ["A host atom's hop limits the path, and atoms can take wrong sites well under its top. Cycles with two host atoms on wrong sites weren't tried, so the barrier is an upper bound."]}, "run_times": ["r²SCAN relaxation of the perfect supercell, in our DFT code (125 atoms): 48 s on 16 vCPUs (AMD EPYC).", "r²SCAN single points at the full cutoff, on the fine mesh with a search for lower electronic states, and on the coarse mesh, in our DFT code, 8 runs (124 to 125 atoms): 29 to 48 s each on one H100.", "single points in PBEsol, RPBE, optB86b-vdW, in our DFT code, 4 runs (124 to 125 atoms): 10 to 24 s each on one H100.", "relaxations of a reference crystal or molecule in each functional, in our DFT code, 8 runs (1 to 5 atoms): 5 to 53 s each on 8 vCPUs (AMD EPYC).", "a search for forms and paths with the learned potential PET-MAD-S 1.6, which only proposes structures (124 atoms): 2,661 s on 8 vCPUs (AMD EPYC).", "a stretch of the search for the lowest path, which is many r²SCAN relaxations and elastic bands, in our DFT code (124 atoms): 285 s on one H100.", "a search for single sites' forms with the learned potential PET-MAD-S 1.6, which only proposes structures, 2 runs (124 to 125 atoms): 111 to 248 s each on 4 vCPUs (AMD EPYC, Intel Xeon).", "r²SCAN relaxations of one site, in our DFT code, 2 runs (124 to 125 atoms): 63 to 99 s each on 8 vCPUs (AMD EPYC, AMD EPYC 9755)."]}